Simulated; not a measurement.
{"formula": "Na3ThPa2Te6", "space_group": "P-1", "property": "magnetic ground state among collinear orders", "method": {"name": "r²SCAN+rVV10", "program": "dft", "known_error": "On compounds of Ce, Yb and the actinides in our tests, it told rightly whether a magnet has a net moment or is an antiferromagnet in 29 of 41, and gave moments to 30 of 43 that have no magnetic order. Its competing phases and elements may have used any of our builds. Put on one zero, their energies agreed within 0.13 meV per atom in nine of ten, but about one magnetic run in fifty ended in another state."}, "notes": ["The moments are spins alone, and a site's is that within a sphere whose radius is about 0.4 of its atom's shortest bond.", "A label such as Pa2 counts that element's sites, in the structure's order.", "The values with spin–orbit coupling rest on a further run, with no atom moved and the spins started along c. All the others leave it out.", "The polarisation is averaged over about 0.1 eV.", "Few compounds of Pa have been made, so a missing competing phase is likelier than usual.", "A partly filled 5f shell has several states in r²SCAN, and a calculation can end in one that is up to 0.1 eV per atom above the lowest, with another gap and another ranking of the magnetic orders. In our tests, r²SCAN's volumes for metals with moments on uranium, plutonium or americium ran from 6% too small to 15% too large. An order of the 5f electrons can distort a crystal far more here than it really does: in our tests it strained a cubic one by 3.5%.", "r²SCAN+rVV10 can give a metal moments that are too large, or that the real one lacks, and can choose the wrong order."], "caution": "Some of these results are doubtful; see the notes after them.", "values": {"magnetic_order": "ferromagnetic", "kind_of_order_is_decided_in_this_method": false, "net_moment_μB_per_formula_unit": 4.91, "magnetisation_T": 0.15, "site_moments_μB": {"Th": 0.36, "Pa2": 1.47, "Pa1": 1.48}, "spin_polarisation_at_fermi_level_percent": 56, "with_spin_orbit": {"sizes_of_spin_moments_μB": {"Th": 0.35, "Pa": 1.36}, "net_spin_moment_μB_per_formula_unit": 4.71}, "without_it_on_the_same_k_points": {"sizes_of_spin_moments_μB": {"Th": 0.36, "Pa": 1.47}, "net_spin_moment_μB_per_formula_unit": 4.91}, "list_of_orders_from_another_structure_or_filling": [{"order": "spins opposed in none of the Pa–Pa pairs at 4.28 Å, none at 4.50 Å and all at 8.06 Å", "energy_meV_per_magnetic_atom": -5.1}, {"order": "parallel spins", "energy_meV_per_magnetic_atom": 0}, {"order": "spins opposed in none of the Pa–Pa pairs at 4.28 Å, all at 4.50 Å and none at 8.06 Å (no moment on Th)", "energy_meV_per_magnetic_atom": 13.5}, {"order": "spins opposed in none of the Pa–Pa pairs at 4.28 Å, all at 4.50 Å and all at 8.06 Å (no moment on Th)", "energy_meV_per_magnetic_atom": 16.0}, {"order": "spins opposed in all of the Pa–Pa pairs at 4.28 Å, none at 4.50 Å and all at 8.06 Å (no moment on Th)", "energy_meV_per_magnetic_atom": 75}]}, "structure": {"cell": {"a": 7.484, "b": 8.165, "c": 13.039, "alpha": 74.92, "beta": 89.11, "gamma": 81.45}, "sites": [["Na", "1a", 0, 0, 0], ["Na", "1f", 0.5, 0, 0.5], ["Na", "2i", 0.0019, 0.995, 0.6659], ["Na", "2i", 0.4941, 0.9979, 0.1651], ["Th", "2i", 0.2152, 0.5013, 0.2483], ["Pa", "2i", 0.22, 0.4976, 0.9148], ["Pa", "2i", 0.2434, 0.4981, 0.5913], ["Te", "2i", 0.1245, 0.2495, 0.4634], ["Te", "2i", 0.1303, 0.2357, 0.1255], ["Te", "2i", 0.138, 0.2308, 0.7941], ["Te", "2i", 0.3743, 0.7336, 0.3788], ["Te", "2i", 0.384, 0.7254, 0.0433], ["Te", "2i", 0.3864, 0.7327, 0.7147]], "relaxed_in": "r²SCAN+rVV10", "starting_structure": "a calculated one from the Alexandria database"}, "ground_state": {"method": "r²SCAN+rVV10", "program": "dft", "energy_above_hull_meV_per_atom": 35}, "notes_on_the_results": {"notes": ["By their coarse meshes of k-points, the list's energies can be several meV off.", "The runs in the list of orders had another structure, spin state or filling of the orbitals than the ground state, so their energies don't measure the coupling of its spins.", "The crystal's relaxation began in space group C2/m with 12 atoms in the primitive cell, and didn't keep that symmetry.", "The moments on protactinium are the spins alone, without the orbital moment, which opposes the spin and is usually as large or larger. The real moments on protactinium, and their order, may be quite different, and in many such metals they vanish.", "The magnetic order is undecided, since an order that lay near or below parallel spins in rougher runs has no final run on this structure. The values are for the lowest that has one.", "This is the lowest state found from 12 collinear starts. The list's distances and energies, per Pa, are from rougher runs with fewer k-points, on the structure to which parallel spins first relaxed. With the two compared states relaxed and with the full k-points, the best other state (spins opposed in 1/4 of the pairs at 4.28 Å, half at 4.50 Å and 3/4 at 8.06 Å) lies 12.3 meV per Pa higher. The list leaves out further states, from +16.7 up.", "Parallel spins gain 45 meV per Pa by a distortion that changes the crystal's symmetry, to which an opposed order led. Much of that gain may come from another filling of the f orbitals, and not from the atoms' moves.", "Another order, which lay 5.1 meV per Pa below parallel spins in the rougher runs, has no final run on this state's structure. So their lead may be smaller.", "It isn't a half-metal: the minority spin has a gap of 1.62 eV, but the Fermi level lies 0.12 eV above it. DFT can miss strong correlation in the 5f bands of protactinium, so the real states at the Fermi level may be quite different.", "Spin–orbit coupling takes the ground state's density of states at the Fermi level from 0.26 to 0.38 per eV per atom."]}}